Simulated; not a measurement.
{"formula": "BaCa2Ge3O9", "space_group": "P-1", "property": "surface energy and band edges", "of": {"face": "(0 1 0)", "termination": "O, with O at 0.95 Å, Ba at 1.09 Å, Ge at 1.36 Å and O at 1.81 Å beneath it as cut"}, "method": {"name": "r²SCAN on a slab, with HSE06 for the band edges that are marked so", "program": "dft", "known_error": "In our tests on ten faces, ionisation energies were on average 0.4 eV off in HSE06 and 0.8 in r²SCAN, and up to 1.1 and 1.7 too low (MgO), and seven faces' affinities 0.3 and 0.4 eV off on average, and up to 0.9 and 1.2; the surface energy is untested."}, "notes": ["The band edges are the crystal's own, and leave out the face's states in the gap.", "The cut isn't flat, but goes round some atoms.", "The slab is bare and stoichiometric. A learned potential (PET-OMat) chose its cut and starting positions, from which r²SCAN relaxed it, with its middle held. A reconstruction may have been missed.", "The remaining notes are on the crystal's structure and ground state.", "The gap in r²SCAN is typically 20 to 30% too narrow, by our tests."], "structure": {"cell": {"a": 6.88, "b": 6.931, "c": 9.813, "alpha": 87.72, "beta": 69.62, "gamma": 78.17}, "sites": [["Ba", "2i", 0.1725, 0.4528, 0.1478], ["Ca", "2i", 0.2175, 0.9437, 0.8264], ["Ca", "2i", 0.2884, 0.2105, 0.4818], ["Ge", "2i", 0.2163, 0.736, 0.4865], ["Ge", "2i", 0.2977, 0.944, 0.1855], ["Ge", "2i", 0.3759, 0.4141, 0.7723], ["O", "2i", 0.0018, 0.6535, 0.599], ["O", "2i", 0.1223, 0.865, 0.3514], ["O", "2i", 0.1533, 0.0242, 0.0751], ["O", "2i", 0.208, 0.6139, 0.8775], ["O", "2i", 0.2344, 0.2644, 0.7273], ["O", "2i", 0.3386, 0.8766, 0.5592], ["O", "2i", 0.4082, 0.5266, 0.3786], ["O", "2i", 0.4196, 0.1157, 0.2275], ["O", "2i", 0.4823, 0.714, 0.1142]], "relaxed_in": "r²SCAN", "starting_structure": "a guess, made by putting other elements into another crystal's structure, and relaxing or resizing it with learned potentials", "slab": {"atoms": 90, "thickness_A": 20.3, "surface_cell": {"a": 6.88, "b": 9.81, "gamma": 110.4}}}, "values": {"surface_energy_J_per_m2": 0.73, "ionisation_energy_eV": 6.77, "electron_affinity_eV": 2.74, "ionisation_energy_hse06_eV": 7.59, "electron_affinity_hse06_eV": 2.46, "gap_at_face_eV": 3.51, "filled_surface_states_above_valence_top_eV": 0.52, "tensile_surface_stress_averaged_over_directions_N_per_m": 1.1, "outer_atoms_move_out_from_slab_middle_A": {"O": -0.16}}, "ground_state": {"method": "r²SCAN", "program": "dft", "energy_above_hull_meV_per_atom": 0, "magnetic_order": "none"}, "notes_on_the_results": {"notes": ["The cut breaks 12.6 Ba–O (2.84 to 3.32 Å) and 6.3 Ca–O (2.33 to 2.55 Å) bonds per nm², besides 1.6 Ba–O (3.44 Å) contacts, for the two new faces together."]}, "run_times": {"this_property": ["The learned potential PET-OMat, first guess at the structure, which DFT may not use (30 atoms): 9 s on 4 vCPUs (Intel Xeon).", "The learned potential PET-OMat, screening and relaxations of candidate slabs, 3 runs (at most 128 atoms): from 2.2 min (1 face) to 16 min (16 faces) on 16 vCPUs (AMD EPYC), summing to 21 min.", "r²SCAN relaxation in a fixed cell, 6 runs (cell with vacuum): from 26 s (60 atoms, 6 k-points, 6 steps) to 77 s (60 atoms, 6 k-points, 7 steps) on 16 vCPUs, summing to 5.1 min.", "r²SCAN single point, 12 runs: from 5 s (30 atoms, 30 k-points) to 88 s (90 atoms, 9 k-points, cell with vacuum) on 16 vCPUs, summing to 4.7 min.", "r²SCAN single point with band energies, 3 runs (90 atoms, cell with vacuum): from 79 s (9 k-points, bands at 17 k-points) to 2.1 min (9 k-points, bands at 20 k-points) on 16 vCPUs, summing to 5.1 min.", "r²SCAN single point with band energies, 2 runs (30 atoms, 18 k-points, bands at 1 k-point): 21 s each on 4 vCPUs (Intel Xeon).", "HSE06 single point with band energies (30 atoms, 18 k-points, bands at 1 k-point): 18 s on 16 vCPUs (AMD EPYC).", "HSE06 single point, 3 runs (60 atoms, 4 k-points, cell with vacuum): 55 s to 2.1 min each on 16 vCPUs, summing to 4.2 min.", "Together these used 11 vCPU-hours.", "These runs were for 3 cuts of its faces together."]}}